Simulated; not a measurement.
{"formula": "Pd8AuTe2", "space_group": "C2/m", "property": "Bader charges", "method": {"name": "r²SCAN, with Bader's analysis of the density", "program": "our DFT code", "known_error": "In our tests on over 100 crystals, our DFT code's and VASP's mean charges of an element differed by 0.01 e in the median, and by about 0.3 e at most, in perchlorates, where our DFT code's match a calculation with all the electrons."}, "notes": ["A Bader charge is not an oxidation state: in a salt it's usually smaller, and in an alloy it also counts how the atoms share the space.", "Our own script averages the atoms' charges, and gives any maximum of the density on a bond between two like atoms of a non-metal or metalloid to those atoms.", "Electrons between the atoms, as in an electride, count as an atom's unless the density has a maximum there.", "The values leave out spin–orbit coupling."], "structure": {"cell": {"a": 15.137, "b": 4.116, "c": 6.325, "beta": 109.47}, "sites": [["Pd", "4i", 0.0859, 0, 0.4607], ["Pd", "4i", 0.1771, 0, 0.9345], ["Pd", "4i", 0.3582, 0, 0.7935], ["Pd", "4i", 0.4631, 0, 0.258], ["Au", "2a", 0, 0, 0], ["Te", "4i", 0.3056, 0, 0.337]], "relaxed_in": "r²SCAN", "starting_structure": "a calculated one from the Alexandria database"}, "values": {"mean_charges_e": {"Pd": -0.07, "Au": -0.2, "Te": 0.37}, "mean_basin_volumes_Å3": {"Pd": 16.0, "Au": 18.1, "Te": 19.7}}, "ground_state": {"method": "r²SCAN", "program": "our DFT code", "energy_above_hull_meV_per_atom": 9, "magnetic_order": "none"}, "run_times": {"this_property": ["Our DFT code, r²SCAN single point with Bader charges (11 atoms, 512 k-points): 20 s on 16 vCPUs (AMD EPYC)."]}}